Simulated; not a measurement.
{"formula": "CuGaTeSe", "space_group": "Cc", "property": "point defect", "of": {"defect": "Ga on Cu's site"}, "method": {"name": "HSE06 supercell at one k-point, with the atoms held where r²SCAN+rVV10 left them after a search in PBEsol, and corrected for its size", "program": "VASP 6.6.1, with our DFT code for the band gap and the permittivities, and pydefect 0.10.1 for the correction"}, "notes": ["Charges from +2 to 0 were calculated, in a supercell of 48 atoms whose images lie 10.8 Å apart. There, at one mean-value k-point, away from Γ, VASP relaxed twelve defect structures with PBEsol, and then, with r²SCAN+rVV10, the best at each charge that the defect held. A relaxation stops, often at its first step in the second functional, once it is predicted to gain under 4 meV more in the first or 8 meV in the second, and that gain is counted. One that runs out of steps may have up to 50 meV left. The size correction (after Kumagai and Oba) uses a static permittivity of 12.4 to 13.5 by axis.", "Only the nearest neighbours are listed, so longer bonds may be left out.", "The remaining notes are on the crystal's structure and ground state.", "r²SCAN+rVV10 puts Cu's and Ag's filled d levels too high, so such a compound's gap is typically 0.6 to 1.1 eV too narrow, and can close."], "caution": "Some of these results are doubtful; see the notes after them.", "structure": {"cell": {"a": 8.189, "b": 8.187, "c": 7.026, "beta": 125.01}, "sites": [["Cu", "4a", 0, 0.138, 0], ["Ga", "4a", 0.0242, 0.3854, 0.4995], ["Te", "4a", 0.1337, 0.1195, 0.7503], ["Se", "4a", 0.1417, 0.3725, 0.2492]], "relaxed_in": "r²SCAN+rVV10", "starting_structure": "a calculated one from the Open Quantum Materials Database"}, "values": {"host_band_gap_eV": 1.36, "stable_charges": [2, 0], "further_charges_may_be_stable": true, "transition_levels": [{"charges": "+2/0", "above_valence_band_eV": 0.86, "below_conduction_band_eV": 0.5}]}, "ground_state": {"method": "r²SCAN+rVV10", "program": "our DFT code", "energy_above_hull_meV_per_atom": 14, "magnetic_order": "none"}, "notes_on_the_results": {"notes": ["VASP then ran HSE06 on four of the defect's structures and on the perfect cell, with the atoms held. Those are the states that were stable in r²SCAN or might become so, and the hybrid hasn't tested any other charge. The valence-band top is the perfect cell's highest level, moved by r²SCAN's step from its k-point to the true top, and the gap of 1.4 eV is HSE06's by our DFT code. These values leave out spin–orbit coupling, which narrows the ground state's gap by 0.08 eV.", "As the Fermi level rises through the gap, the defect's charge goes from +2 to 0. (+2/0) lies 0.86 eV above the valence-band top and 0.50 eV below the conduction-band bottom. It takes more than one electron at once (negative U), and there the charge +1 lies 0.17 eV higher. No negative state was found to be stable in the gap.", "Counting from the valence-band top, the study from r²SCAN+rVV10's energies, in the same gap, has (+2/0) at 0.85 eV.", "At a charge of +2, it has 2 Se at 2.46 Å and 2 Te at 2.61 Å, where Cu had 2 Se at 2.40 Å and 2 Te at 2.55 Å. At a charge of 0, it has 2 Se at 2.60 to 2.75 Å, 1 Cu at 2.69 Å, 2 Ga at 2.71 to 3.09 Å and 3 Te at 2.83 to 3.34 Å, where Cu had 2 Se at 2.40 Å and 2 Te at 2.55 Å (of which 1 Te is now 4.06 Å away), and lies 1.7 Å off the site.", "No run was made at a negative charge, since the search stops where PBEsol shows no level of the defect's own for more electrons, so such a state isn't ruled out."], "on_the_method": {"known_error": "This sort of defect wasn't checked systematically, but donors' levels deeper than 0.1 eV were 0.3 eV from measured ones on average, and anion vacancies' 0.5 eV."}}, "run_times": {"this_property": ["Our DFT code, r²SCAN single point, 2 runs (8 atoms): 7 s (60 k-points) and 16 s (200 k-points) on 4 vCPUs (AMD EPYC).", "Our DFT code, r²SCAN single point with band energies (8 atoms, 128 k-points, bands at 172 k-points): 19 s on 16 vCPUs (AMD EPYC).", "Our DFT code, r²SCAN single point with band energies (8 atoms, 128 k-points, bands at 5 k-points): 12 s on 4 vCPUs (AMD EPYC).", "Our DFT code, HSE06 single point with band energies (8 atoms, 75 k-points, bands at 2 k-points): 2.0 min on 16 vCPUs (AMD EPYC).", "Our DFT code, r²SCAN single point with band energies (8 atoms, 100 k-points, bands at 4 k-points): 14 s on 4 vCPUs (AMD EPYC).", "Our DFT code, r²SCAN DFPT Γ-point phonons, permittivity and Born charges with their ground state (8 atoms, 200 k-points, further k-points of its own for the field's response): 4.8 min on 16 vCPUs (AMD EPYC).", "pydefect, finite-size charge corrections, 16 runs: 2 to 3 s each on 4 vCPUs, summing to 35 s.", "Its runs, timed or not, include those on the perfect crystal, and the semilocal search for the defect's structures."]}}